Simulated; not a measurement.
{"property": "formation energy and charge levels of a defect in a 2D semiconductor or insulator", "host": "monolayer h-BN (honeycomb)", "formula": "BN", "defect": "the atoms of CO on a site of N", "symbol": "CO_N", "series": ["Groups on a site of N, in monolayer h-BN, with what is put in changing", "Monolayers with CO on the site of an anion, with the host changing"], "method": "Plane-wave PAW DFT in our DFT code, on a free-standing monolayer that repeats only in its plane, with no symmetry and no vibrations. r²SCAN+rVV10 made 81 rough relaxations in a cell of 50 sites at one k-point, from different sites, remade bonds, random moves and net spins, and from the lowest neutral shapes among 120 relaxations in the learned potential PET-MAD and in another. r²SCAN+rVV10 relaxed the lowest few at each charge in the main cell of 162 sites at Γ, and HSE06, which has no dispersion here, relaxed the lowest few of those, and each charge's shape at the next. r²SCAN+rVV10 also tried HSE06's lowest. rev-vdW-DF2 relaxed only r²SCAN+rVV10's lowest, or failing that HSE06's. Each of these three functionals has its own lattice, which is held. Forces were brought under 0.025 eV/Å. The charges from −2 to +2 were tried. The screened hybrid is a single point on HSE06's structure. It is r²SCAN with a share of exact exchange that follows the sheet's calculated screening, from 18% at short range to 100% at long range. Spin–orbit coupling is only in the values that name it, which are single points with any moment along the normal. Each listed charge's lowest state in the main cell was tested by our DFT code's search for lower electronic states. A charged cell is corrected to a lone defect by our own form of the dielectric-slab correction (after Komsa and others, Phys. Rev. X 4, 031044), with r²SCAN+rVV10's static polarisabilities and the far atoms' potentials.", "lab_check_and_known_error": "This kind missed its lab check for levels, sites and ionisation energies, and passed it for the type of doping. The levels were measured by tunnelling in Mo and W dichalcogenides on substrates, while these sheets are free, and are themselves uncertain by 0.1 to 0.35 eV. With spin–orbit shifts added, HSE06's one-electron levels missed 21 measured depths by 0.30 eV on average (14% of the gap, against a mark of 10%), mostly by being shallower, and ordered 87% of clearly different pairs rightly. Its charge transition levels missed 12 by 0.29 eV (15%), the screened hybrid's by 0.27 (14%), and both ordered only 55% rightly. HSE06 had the measured type of doping in 24 of 26 cases, and the site, shape or spin in 10 of 14, some of them measured on thicker crystals, and two hosts' ionisation energies missed by 3% on average. Before doubtful measurements were set aside those were 25 of 29, 10 of 15 and, for three hosts, 6%. No formation energy was checked against a measurement. In r²SCAN+rVV10, and mostly in Mo and W dichalcogenides, a cell about twice as large moved formation energies and levels by 0.02 eV on average (under 1% of the mean energy or gap), though a shallow carrier's can move by 0.2. In that functional VASP repeated 49 formation energies to 0.02 eV on average (0.7% of their mean size), and 99 levels to under 0.01 eV (0.3% of the gap). In 59 cases from across this kind, a search with three times the starts found an HSE06 state that was over 0.1 eV lower (4% of a typical gap) at 10 of 195 charges, by up to 0.85 eV, though at none in a Mo or W dichalcogenide.", "definitions": "A defect counts as named while its guests stay near their sites and no other atom leaves its own by most of a bond. Other defects of the same atoms, such as swaps, weren't searched in full. Charge transition levels are thermodynamic, between the lowest shapes and spins found at each charge, and include the weakly screened energy of charging a sheet in vacuum. Of the band gaps, only the screened hybrid's and G₀W₀'s have that energy too, so a level just beyond another method's edge (a negative depth) can be inside a free sheet's gap. The screened hybrid's depths can be a few tenths of an eV too large, as its gap is mostly wider than G₀W₀'s and lacks spin–orbit coupling. A substrate or a dielectric would narrow the gap, and make donors and acceptors shallower. A carrier spreads over the cell if its mean weight on the outer half of the atoms is over 60% of that on all. A charge that is only such a carrier isn't counted, and a method that doesn't hold a charge has no value for its levels. A defect that is positive at mid-gap acts as a donor, and one that is negative as an acceptor, while a neutral one may still be a deep trap. There two charges are given where a level lies within 0.1 eV, and a neutral defect's spread carrier counts as given up. The screening length is 2π times the in-plane polarisability. One-electron levels are Kohn–Sham eigenvalues above that method's valence band, aligned by the far atoms with no charge correction. They're among the ten bands on either side of the last filled one, less those that spread over the cell. Without spin or spin–orbit coupling each holds two electrons. HSE06's solid reservoirs have r²SCAN+rVV10's cells, which are scaled to its own minimum unless they hold layers, chains or molecules. In a limit that is rich in one of the host's elements, the monolayer sets the other's, and no further compound is considered. A method in which the monolayer is unstable against its elements has no such limits. Heights count from the bent sheet, and nearest atoms are in Å from the defect's middle, with z along the normal. Moments are Hirshfeld's. A small v is a vacancy.", "notes": ["The bottom of this sheet's conduction band is a weakly bound state near the vacuum level, so depths from it are less sure.", "CO_N(+1) bends or strains the whole cell, so its energy depends on the cell's size.", "CO_N(-1) bends or strains the whole cell, so its energy depends on the cell's size.", "In r²SCAN+rVV10 the level to the charge +2 lies well inside the valence band, and isn't listed.", "At the charge -2, r²SCAN+rVV10 didn't hold a further electron at the defect."], "host_values": {"lattice_constants_Å": {"HSE06": [2.495], "r²SCAN+rVV10": [2.499], "rev-vdW-DF2": [2.509]}, "bonds_in_HSE06_Å": {"B–N": [1.44]}, "band_gap_eV": {"HSE06": 5.67, "screened hybrid": 7.72, "r²SCAN+rVV10": 5.21, "rev-vdW-DF2": 4.36, "r²SCAN+rVV10 with spin–orbit coupling": 5.21, "G₀W₀ from r²SCAN, on HSE06's structure": 7.34}, "valence_band_from_the_vacuum_eV": {"HSE06": -6.57, "screened hybrid": -7.85, "r²SCAN+rVV10": -6.04, "rev-vdW-DF2": -5.97, "r²SCAN+rVV10 with spin–orbit coupling": -6.04}, "static_screening_length_in_r²SCAN+rVV10_Å": 8.6, "formation_energy_eV_per_formula_unit": {"HSE06": -2.67, "r²SCAN+rVV10": -2.69, "rev-vdW-DF2": -2.55}}, "formation_energy_when_neutral_eV": {"caution": "Some of these results are doubtful; see the notes after them.", "from graphite, O₂ gas and N₂ gas": {"HSE06": 3.15, "r²SCAN+rVV10": 3.14, "rev-vdW-DF2": 3.03}, "on the two limits": "They are lower bounds, since a guest's own compounds with the host's elements may form first, which can raise them by several eV.", "B-rich, with C from graphite and O from O₂ gas": {"HSE06": 0.48, "r²SCAN+rVV10": 0.45, "rev-vdW-DF2": 0.48}, "N-rich, with C from graphite and O from O₂ gas": {"HSE06": 3.15, "r²SCAN+rVV10": 3.14, "rev-vdW-DF2": 3.03}, "notes_on_the_results": {"caution": ["The defect bends or strains the whole cell, so its energies depend on the cell's size, and a substrate would change them."]}}, "charge_with_the_Fermi_level_at_mid_gap": {"HSE06": "0", "screened hybrid": "0", "r²SCAN+rVV10": "0", "rev-vdW-DF2": "0"}, "charges_stable_within_the_gap": {"HSE06": [1, 0, -1], "screened hybrid": [1, 0, -1]}, "charge_transition_levels": [{"transition": "(+1/0)", "from_the_vacuum_eV": {"HSE06": -6.41, "screened hybrid": -6.61, "r²SCAN+rVV10": -6.3, "rev-vdW-DF2": -6.21, "r²SCAN+rVV10 with spin–orbit coupling": -6.3}, "above_the_valence_band_eV": {"HSE06": 0.16, "screened hybrid": 1.24, "r²SCAN+rVV10": -0.26, "rev-vdW-DF2": -0.24, "r²SCAN+rVV10 with spin–orbit coupling": -0.26}, "below_the_conduction_band_eV": {"HSE06": 5.51, "screened hybrid": 6.48, "r²SCAN+rVV10": 5.47, "rev-vdW-DF2": 4.6, "r²SCAN+rVV10 with spin–orbit coupling": 5.47}}, {"transition": "(0/-1)", "from_the_vacuum_eV": {"HSE06": -3.34, "screened hybrid": -3.32, "r²SCAN+rVV10": -3.3, "rev-vdW-DF2": -3.62, "r²SCAN+rVV10 with spin–orbit coupling": -3.3}, "above_the_valence_band_eV": {"HSE06": 3.23, "screened hybrid": 4.53, "r²SCAN+rVV10": 2.74, "rev-vdW-DF2": 2.35, "r²SCAN+rVV10 with spin–orbit coupling": 2.74}, "below_the_conduction_band_eV": {"HSE06": 2.44, "screened hybrid": 3.19, "r²SCAN+rVV10": 2.47, "rev-vdW-DF2": 2.01, "r²SCAN+rVV10 with spin–orbit coupling": 2.47}}], "agreement_of_the_methods": "HSE06, r²SCAN+rVV10 and rev-vdW-DF2 agree on the sign of the formation energy from the elements, and span 0.12 eV, or 4% of the largest. HSE06, screened hybrid, r²SCAN+rVV10 and rev-vdW-DF2 agree on its charge at mid-gap. From the vacuum, the 4 functionals' (+1/0) levels span 0.40 eV, or 7% of HSE06's gap. From the vacuum, the 4 functionals' (0/-1) levels span 0.32 eV, or 6% of HSE06's gap.", "states": [{"charge": 1, "method": "HSE06", "net_spin_μB": 0, "structure": "One C lies 0.56 Å along the normal and 0.25 Å sideways from a site of N, with 1 O at 1.29 Å and 2 B at 1.56 Å. From it, that site's other neighbours are 1 B at 2.03 Å. One O lies 1.41 Å along the normal and 0.64 Å sideways from a site of N, with 1 C at 1.29 Å and 1 B at 1.49 Å. The sheet bends by 0.8 Å across the cell.", "Bader_charges_e": ["C -0.33", "O -1.34"], "one_electron_levels_in_the_gap_eV": {"HSE06": ["1.06: empty, 42% on C, 24% on B, 21% on N, 13% on O", "5.40: empty, 69% on B, 21% on N, 5% on C, 5% on O", "5.46: empty, 68% on B, 25% on N", "5.56: empty, 75% on B, 22% on N", "5.64: empty, 48% on B, 45% on N, 5% on O"], "r²SCAN+rVV10 with spin–orbit coupling": ["0.36 (×2): empty", "4.74 (×2): empty", "4.86 (×2): empty", "4.89 (×2): empty", "5.19 (×4): empty"]}, "charge_correction_eV": 0.88, "nearest_atoms": ["C 0.39 -0.22 1.21", "O -0.39 0.22 2.14", "B -1.37 0.79 1.18", "B 0.19 -1.69 0.70", "B 1.56 0.68 0.70", "N 1.44 -2.30 0.44", "N 2.72 -0.09 0.44", "N -1.14 2.12 0.77", "N -2.40 -0.07 0.76", "N 1.43 2.08 0.62", "N -1.09 -2.28 0.62", "B 2.69 -1.55 0.38", "B -2.35 -1.54 0.65", "B 0.16 2.81 0.65"]}, {"charge": 0, "method": "HSE06", "net_spin_μB": 1, "structure": "One C lies 0.65 Å along the normal and 0.25 Å sideways from a site of N, with 1 O at 1.37 Å and 2 B at 1.53 Å. From it, that site's other neighbours are 1 B at 1.98 Å. One O lies 1.49 Å along the normal and 0.79 Å sideways from a site of N, with 1 C at 1.37 Å and 1 B at 1.40 Å. The sheet bends by 0.8 Å across the cell.", "largest_moments_μB": ["C 0.45", "O 0.14", "B 0.07", "B 0.07"], "Bader_charges_e": ["C -0.82", "O -1.39"], "one_electron_levels_in_the_gap_eV": {"HSE06": ["0.73: up, filled, 39% on C, 27% on N, 22% on B, 12% on O", "3.02: down, empty, 37% on B, 37% on C, 15% on N, 10% on O"], "r²SCAN+rVV10 with spin–orbit coupling": ["0.05: filled", "0.18: filled", "0.66: filled", "2.19: empty"]}, "nearest_atoms": ["C 0.00 0.43 1.33", "O 0.00 -0.61 2.21", "B 0.00 -1.54 1.17", "B -1.32 0.99 0.80", "B 1.32 0.99 0.80", "N 1.26 -2.05 0.69", "N -1.26 -2.05 0.69", "N -1.27 2.38 0.44", "N 1.27 2.38 0.44", "N 2.52 0.19 0.67", "N -2.52 0.19 0.67", "B 0.00 3.08 0.36", "B 2.49 -1.27 0.63", "B -2.49 -1.27 0.63"]}, {"charge": -1, "method": "HSE06", "net_spin_μB": 0, "structure": "One C lies 0.60 Å along the normal and 0.11 Å sideways from a site of N, with 1 O at 1.46 Å and 3 B at 1.51 (×2) and 1.66 Å. One O lies 1.61 Å along the normal and 0.93 Å sideways from a site of N, with 1 B at 1.41 Å and 1 C at 1.46 Å. The sheet bends by 0.7 Å across the cell.", "Bader_charges_e": ["C -1.46", "O -1.30"], "one_electron_levels_in_the_gap_eV": {"HSE06": ["0.30: filled, 79% on N, 15% on B", "0.42: filled, 81% on N, 15% on B", "1.40: filled, 51% on O, 21% on B, 15% on N, 12% on C", "2.16: filled, 33% on B, 33% on C, 19% on N, 16% on O"], "r²SCAN+rVV10 with spin–orbit coupling": ["0.32 (×2): filled", "0.44 (×2): filled", "1.63 (×2): filled", "2.09 (×2): filled"]}, "charge_correction_eV": 0.94, "nearest_atoms": ["C 0.00 0.52 1.22", "O 0.00 -0.52 2.23", "B 0.00 -1.12 0.96", "B -1.29 1.16 0.78", "B 1.29 1.16 0.78", "N 1.27 -1.77 0.51", "N -1.27 -1.77 0.51", "N -1.26 2.58 0.40", "N 1.26 2.58 0.40", "N 2.53 0.41 0.64", "N -2.53 0.41 0.64", "B 0.00 3.27 0.33", "B 2.49 -1.04 0.52", "B -2.49 -1.04 0.52"]}], "lowest_neutral_shapes_of_the_search": [{"method": "r²SCAN+rVV10, roughly, in the small cell", "above_the_lowest_eV": 0.0, "net_spin_μB": 1, "structure": "One C lies 0.66 Å along the normal and 0.25 Å sideways from a site of N, with 1 O at 1.38 Å and 2 B at 1.53 Å. From it, that site's other neighbours are 1 B at 1.98 Å. One O lies 1.50 Å along the normal and 0.80 Å sideways from a site of N, with 1 C at 1.38 Å and 1 B at 1.41 Å. The sheet bends by 0.5 Å across the cell."}, {"method": "r²SCAN+rVV10, roughly, in the small cell", "above_the_lowest_eV": 1.54, "net_spin_μB": 1, "structure": "One C lies 1.27 Å from the sheet's middle plane, in a hollow, with 2 B at 1.57 and 1.62 Å and 1 N at 1.65 Å. One O lies 0.05 Å sideways from a site of N, with 3 B at 1.44, 1.47 and 1.60 Å. The sheet bends by 0.2 Å across the cell."}], "run_times": ["r²SCAN+rVV10 single point in our DFT code (50 atoms): 9 s on 4 vCPUs (AMD EPYC).", "r²SCAN+rVV10 rough relaxations of the search, up to eight in turn, in our DFT code, 18 runs (51 atoms): 44 to 5,587 s each on 4 vCPUs (AMD EPYC, Intel Xeon).", "relaxations with a learned potential, and not DFT (51 atoms): 14 s on one shared H100.", "relaxations with the learned potential PET-MAD, and not DFT (51 atoms): 210 s on 16 vCPUs (AMD EPYC).", "r²SCAN+rVV10 single point in our DFT code, 5 runs (162 to 163 atoms): 28 to 58 s each on 16 vCPUs (AMD EPYC, Intel Xeon).", "r²SCAN+rVV10 relaxation in our DFT code, 9 runs (163 atoms): 144 to 2,241 s each on 16 vCPUs (AMD EPYC, Intel Xeon).", "HSE06 single point in our DFT code (162 atoms): 16 s on one H200.", "HSE06 relaxation in our DFT code, 7 runs (163 atoms): 14 to 22 s each on one H200.", "HSE06 search for a lower electronic state in our DFT code, 3 runs (163 atoms): 26 to 38 s each on one H200.", "r²SCAN+rVV10 search for a lower electronic state in our DFT code, 3 runs (163 atoms): 160 to 346 s each on 16 vCPUs (Intel Xeon).", "screened hybrid single point in our DFT code (162 atoms): 33 s on one H200.", "screened hybrid single point with a search for a lower electronic state in our DFT code, 3 runs (163 atoms): 38 to 77 s each on one H200.", "rev-vdW-DF2 single point in our DFT code (162 atoms): 27 s on 16 vCPUs (AMD EPYC).", "rev-vdW-DF2 relaxation with a search for a lower electronic state in our DFT code, 3 runs (163 atoms): 81 to 185 s each on 16 vCPUs (AMD EPYC).", "r²SCAN+rVV10 spin–orbit single point in our DFT code (162 atoms): 14 s on one H200.", "r²SCAN+rVV10 spin–orbit single point with a search for a lower electronic state in our DFT code, 3 runs (163 atoms): 11 to 20 s each on one H200."]}